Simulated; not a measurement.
{"series": "Al(CH3CH(CH2)CH3)2(EtCp)* → Al(CH3CH(CH2)CH3)2* + (EtCp)* (CH3CH(CH2)CH3 is isobutyl, C4H9) (EtCp is ethylcyclopentadienyl, C7H9), on the clean faces of conductors", "what_changes": "the face", "about": "These values are gathered from the members' own records, and the series may have further members that aren't given here. A pair of members is compared in the methods that have both. The methods disagree on it if two put it in opposite orders, each by more than any stated margin, and it's otherwise too close to tell if one is within that margin. Signs are counted likewise. A percentage is null where the mean size is within the margin. Agreement between methods doesn't show that they're right.", "quantities": [{"quantity": "the reaction's energy, in eV", "methods_and_checks": ["Plane-wave PAW DFT. rev-vdW-DF2 made the structures and vibrations, from starts that learned potentials proposed, and r²SCAN+rVV10, optB88-vdW and RPBE are single points on those structures. optB88-vdW is close kin to rev-vdW-DF2, so their agreement shows little, and RPBE has no dispersion, so it binds large fragments too weakly. A star marks what is adsorbed. Each fragment is alone in its cell on a clean face, where a film that grows is crowded and rough. Energies are electronic, with no zero-point energy unless they say so. Against 9 binding energies of H, O and small molecules on Ru, Rh and Ir, derived from measurements, the mean absolute error was 0.33 eV (29% of the mean size) in rev-vdW-DF2, 0.49 (43%) in r²SCAN+rVV10, 0.33 (29%) in optB88-vdW and 0.29 (25%) in RPBE. In rev-vdW-DF2, all of them were too strong. RPBE's error is mostly that of NH₃ and two alkanes, which it binds too weakly or not at all. In rev-vdW-DF2, 7 differences between them of over 0.2 eV (0.61 on average) were 25% off, and 100% had the right sign. So rev-vdW-DF2 missed our pass mark (0.2 eV and 25%, with differences under 50% off and 85% right in sign). Trends between faces are barely tested. No measured case had a halogen, a precursor or a large ligand, or was on Mo or a compound. In all 26 whole reactions that were checked against tabulated enthalpies (of metal halides, carbonyls and RuO₄), all four methods put the way from the gaseous precursor to the film too far uphill, by a mean 1.6 to 1.9 eV a molecule (47% to 57% of the mean size). Their spread doesn't show this error, and how it's shared among the steps is unknown."], "members": [{"member": "CoAl(110)", "note": "Al(CH3CH(CH2)CH3)2(EtCp)* has a ring that lies on the slab, and holds its Al by only one carbon, so it's well on the way to splitting.", "rev-vdW-DF2": 0.02, "r²SCAN+rVV10": 0.22, "optB88-vdW": -0.16, "RPBE": -0.42}, {"member": "IrAl(110)", "note": "Al(CH3CH(CH2)CH3)2(EtCp)* has a ring that lies on the slab, and holds its Al by only one carbon, so it's well on the way to splitting.", "rev-vdW-DF2": -0.14, "r²SCAN+rVV10": 0.03, "optB88-vdW": -0.32, "RPBE": -0.42}, {"member": "NiAl(100)", "note": "Al(CH3CH(CH2)CH3)2(EtCp)* is 0.44 eV higher in rev-vdW-DF2 in the lowest pose found with no bond past the usual limit. Al(CH3CH(CH2)CH3)2(EtCp)* has a ring that lies on the slab, and holds its Al by only one carbon, so it's well on the way to splitting.", "rev-vdW-DF2": -0.9, "r²SCAN+rVV10": -1.01, "optB88-vdW": -0.8, "RPBE": -1.29}, {"member": "NiAl(110)", "rev-vdW-DF2": -0.69, "r²SCAN+rVV10": -0.92, "optB88-vdW": -0.47, "RPBE": -0.57}, {"member": "Ni₂Al₃(10-11)", "note": "Al(CH3CH(CH2)CH3)2(EtCp)* has a ring that lies on the slab, and holds its Al by only one carbon, so it's well on the way to splitting.", "rev-vdW-DF2": -0.69, "r²SCAN+rVV10": -0.69, "optB88-vdW": -0.66, "RPBE": -0.77}, {"member": "RuAl(100)", "note": "Al(CH3CH(CH2)CH3)2(EtCp)* has a ring that lies on the slab, and holds its Al by only one carbon, so it's well on the way to splitting.", "rev-vdW-DF2": 0.08, "r²SCAN+rVV10": 0.06, "optB88-vdW": 0.09, "RPBE": -0.21}, {"member": "RuAl(110)", "note": "Al(CH3CH(CH2)CH3)2(EtCp)* has a ring that lies on the slab, and holds its Al by only one carbon, so it's well on the way to splitting.", "rev-vdW-DF2": -0.34, "r²SCAN+rVV10": -0.38, "optB88-vdW": -0.3}]}, {"quantity": "the barrier, as the rise from the reactants to the highest of them, the top and the products, in eV", "methods_and_checks": ["Plane-wave PAW DFT. rev-vdW-DF2 made the structures and vibrations, from starts that learned potentials proposed, and r²SCAN+rVV10, optB88-vdW and RPBE are single points on those structures. optB88-vdW is close kin to rev-vdW-DF2, so their agreement shows little, and RPBE has no dispersion, so it binds large fragments too weakly. A star marks what is adsorbed. Each fragment is alone in its cell on a clean face, where a film that grows is crowded and rough. Energies are electronic, with no zero-point energy unless they say so. Against 15 barriers of small molecules on Ru, Rh, Ir and NiAl, derived from measurements (three are those of functionals that match molecular beams, one of them RPBE), the mean absolute error was 0.41 eV (46% of the mean size) in rev-vdW-DF2, 0.50 (55%) in r²SCAN+rVV10, 0.35 (39%) in optB88-vdW and 0.16 (18%) in RPBE. On average rev-vdW-DF2 put the 7 from the gas 0.56 eV (77%) too low, the 5 splittings on the surface 0.29 eV (31%) too low and the 3 recombinations 0.28 eV (22%) too high. In rev-vdW-DF2, 29 differences between them of over 0.2 eV (0.87 on average) were 58% off, and 86% had the right sign. So rev-vdW-DF2 missed our pass mark (0.2 eV and 25%, with differences under 50% off and 85% right in sign). RPBE met it. Trends between faces are barely tested. No measured case had a halogen, a precursor or a large ligand, or was on Mo or a silicide. In all 26 whole reactions that were checked against tabulated enthalpies (of metal halides, carbonyls and RuO₄), all four methods put the way from the gaseous precursor to the film too far uphill, by a mean 1.6 to 1.9 eV a molecule (47% to 57% of the mean size). Their spread doesn't show this error, and how it's shared among the steps is unknown."], "members": [{"member": "CoAl(110)", "note": "Al(CH3CH(CH2)CH3)2(EtCp)* has a ring that lies on the slab, and holds its Al by only one carbon, so it's well on the way to splitting. The top has a moment, but r²SCAN+rVV10 would make the whole slab a magnet. So that method ran without spin, and its energy includes rev-vdW-DF2's change with spin, of -0.03 eV.", "r²SCAN+rVV10": 0.81, "optB88-vdW": 0.64, "RPBE": 0.29}, {"member": "IrAl(110)", "note": "In DFT a rough band between a minimum of the reactants and one of the products showed no saddle above both, so the top is the highest minimum on it. Al(CH3CH(CH2)CH3)2(EtCp)* has a ring that lies on the slab, and holds its Al by only one carbon, so it's well on the way to splitting.", "rev-vdW-DF2": 0.53, "r²SCAN+rVV10": 0.77, "optB88-vdW": 0.34, "RPBE": 0.1}, {"member": "NiAl(100)", "note": "Further bonds part past its top. Al(CH3CH(CH2)CH3)2(EtCp)* is 0.44 eV higher in rev-vdW-DF2 in the lowest pose found with no bond past the usual limit. Al(CH3CH(CH2)CH3)2(EtCp)* has a ring that lies on the slab, and holds its Al by only one carbon, so it's well on the way to splitting. ", "rev-vdW-DF2": 0.61, "r²SCAN+rVV10": 0.59, "optB88-vdW": 0.67, "RPBE": 0.54}, {"member": "NiAl(110)", "note": "In DFT a rough band between a minimum of the reactants and one of the products showed no saddle above both, so the top is the highest minimum on it. ", "rev-vdW-DF2": 0.0, "r²SCAN+rVV10": 0.0, "optB88-vdW": 0.02, "RPBE": 0.18}, {"member": "Ni₂Al₃(10-11)", "note": "Al(CH3CH(CH2)CH3)2(EtCp)* has a ring that lies on the slab, and holds its Al by only one carbon, so it's well on the way to splitting.", "rev-vdW-DF2": 0.14, "r²SCAN+rVV10": 0.22, "optB88-vdW": 0.15, "RPBE": 0.0}, {"member": "RuAl(100)", "note": "On the lowest proposed path DFT found no saddle, and its products relaxed straight back to the reactants. The path may rise further, so the barrier is a lower bound for it. Al(CH3CH(CH2)CH3)2(EtCp)* has a ring that lies on the slab, and holds its Al by only one carbon, so it's well on the way to splitting.", "rev-vdW-DF2": 0.08, "r²SCAN+rVV10": 0.09, "optB88-vdW": 0.09, "RPBE": 0.06}, {"member": "RuAl(110)", "note": "Al(CH3CH(CH2)CH3)2(EtCp)* has a ring that lies on the slab, and holds its Al by only one carbon, so it's well on the way to splitting.", "rev-vdW-DF2": 0.23, "r²SCAN+rVV10": 0.35, "optB88-vdW": 0.22, "RPBE": 0.06}]}]}